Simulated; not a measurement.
{"formula": "PtO2(O2)", "space_group": "C2/m", "property": "refractive index and optical absorption", "method": {"name": "r²SCAN+rVV10 by independent particles, moved to HSE06's gap, without excitons, local fields, phonons or spin–orbit coupling", "program": "dft", "known_error": "We have no test on magnets, and in our tests on 54 other crystals with direct gaps over 1.2 eV, it missed the refractive index measured below the gap by 3% on average."}, "notes": ["In a magnet one shift for all transitions is crude, and those within an ion's own shell, which colour many such crystals, are missing. Its magnetic order, with its orbitals, has less symmetry than the given structure, and so adds to any difference between polarisations. Domains, or warmth, would average that part out. Local fields would lower the index and the absorption most for light polarised perpendicular to its layers. In our tests on four layered semiconductors, that index less the one within the layers was 0.2 to 0.6 too high, so a large birefringence may be half the real one, and a small one many times too small or of the wrong sign. If p, d or f levels of Pt form a band edge, spin–orbit coupling mixes them, which can brighten a weak or forbidden transition, though not one that parity forbids, and can shrink the spread between polarisations.", "Local fields, which are strong in an O–O pair, would lower the index most along its bond, and can halve the birefringence.", "The onsets share the error of HSE06's gap. We have no test on such magnets, and in our tests on 44 magnetic insulators of 3d metals HSE06 missed the measured gap by 0.7 eV on average.", "The remaining notes are on the crystal's structure and ground state.", "Where the moments lie on non-metals, the gap in r²SCAN+rVV10 can be far narrower than a hybrid functional's.", "r²SCAN+rVV10 can choose the wrong magnetic order, or give one to a crystal that really has none."], "caution": "The crystal's structure or ground state is in some doubt; see the notes after the results.", "values": {"refractive_index_at_long_wavelengths": 2.14, "electronic_permittivity": 4.58, "refractive_index_at_589_nm": 2.23, "refractive_index_at_589_nm_by_polarisation": {"nearly perpendicular to the ab plane": 1.98, "at 5° from a": 2.34, "at 5° from b": 2.35}, "birefringence_at_long_wavelengths": 0.311, "birefringence_at_589_nm": 0.371, "abbe_number": 16, "onset_of_direct_absorption_at_1_per_μm_eV": 3.84, "onset_above_band_gap_eV": 0.43, "onset_of_direct_absorption_at_10_per_μm_eV": 3.95, "direct_absorption_at_589_nm_per_μm": 0, "efficiency_of_an_ideal_solar_cell_0.5_μm_thick_by_direct_absorption_percent": 0.3}, "structure": {"cell": {"a": 5.393, "b": 3.108, "c": 8.549, "beta": 113.76}, "sites": [["Pt", "2a", 0, 0, 0], ["O", "4i", 0.0699, 0, 0.5751], ["O", "4i", 0.4098, 0, 0.12]], "relaxed_in": "r²SCAN+rVV10", "starting_structure": "a calculated one from the Alexandria database"}, "ground_state": {"method": "r²SCAN+rVV10", "program": "dft", "energy_above_hull_meV_per_atom": 56, "magnetic_order": "antiferromagnetic"}, "notes_on_the_results": {"notes": ["Every transition is moved up by 1.36 eV, which makes the least direct gap 3.46 eV, as in HSE06. The band gap in HSE06 is 3.42 eV, and without phonons nothing is absorbed between the two.", "The transition across r²SCAN+rVV10's least direct gap is forbidden or nearly so: its Kane energy 2|p|²/m is under 0.01 eV. The first transition at that point whose mean Kane energy is 1 eV or more lies 2.70 eV higher.", "Direct absorption that is under 1 per μm, but can still matter in a thick piece, begins at the least direct gap of 3.46 eV.", "Some polarisation reaches 1 per μm at 3.76 eV, and at 3.89 eV all of them do, a spread of 0.13 eV. The first polarisation lies at 37° from c and the last at 51° from a, 83° apart.", "Up to 10 eV, the mean ε₂, smoothed, has peaks of 5.0 at 4.9 eV, 8.5 at 6.1 eV, 4.1 at 8.2 eV and 8.0 at 9.1 eV.", "The remaining notes are on the crystal's structure and ground state.", "In its magnetic order, a distortion strains the crystal by up to 1.1% and shifts atoms by up to 0.06 Å, which is averaged out in the structure that is given."]}, "run_times": {"this_property": ["HSE06 single point with band energies (10 atoms, 56 k-points, bands at 10 k-points, spin-polarised): 96 s on 16 vCPUs (Intel Xeon).", "r²SCAN+rVV10 single point with independent-particle optics, 2 runs (10 atoms, 288 k-points, spin-polarised): 31 s (1 k-point for the optics, 25 empty bands) and 3.7 min (40 empty bands) on 16 vCPUs (AMD EPYC).", "Together these used 93 vCPU-minutes."]}}